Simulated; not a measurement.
{"formula": "NbCrCo", "space_group": "Imma", "property": "electric field gradients and quadrupole couplings", "method": {"name": "r²SCAN", "program": "dft", "known_error": "In our tests on 74 crystals, none a known magnet or with a U, 83 quadrupole couplings lay typically 10% from the measured ones, but small ones can be far off, and in four salts with nearly degenerate d orbitals Fe's Mössbauer splittings were mostly 1.6 to 3 times too large."}, "notes": ["The gradients are for atoms at rest. Vzz is the tensor's principal value of largest size. A coupling is the size of eQVzz/h, for the isotope's tabulated quadrupole moment Q (Stone, IAEA, INDC(NDS)-0833, 2021).", "The gradients are those of the magnetic state, whose order, uneven filling of the orbitals or slight distortion can give a site a gradient or an asymmetry that the structure's symmetry forbids. Where it makes a site's atoms differ, the largest is given. An NQR line leaves out the hyperfine field of that order, which would split it.", "The remaining notes are on the crystal's structure and ground state.", "r²SCAN puts the magnetic metals Cr, Fe and Co too low in energy beside many of their compounds, so one that has been made can seem unstable, most of all where that element is among its competing phases.", "r²SCAN can give a metal moments that are too large, or that the real one lacks, and can choose the wrong order."], "caution": "Some of these results are doubtful; see the notes after them.", "values": {"sites": {"Nb": {"Vzz_1e21_V_per_m2": -1.44, "asymmetry": 0.55, "Vzz_axis": "at 56° to its shortest bond (to Co)", "isotope": "93Nb", "quadrupole_coupling_size_MHz": 11.2, "highest_NQR_line_MHz": 1.81}, "Cr": {"Vzz_1e21_V_per_m2": -1.77, "asymmetry": 0.62, "isotope": "53Cr", "quadrupole_coupling_size_MHz": 6.44, "highest_NQR_line_MHz": 3.42}, "Co": {"Vzz_1e21_V_per_m2": -3.06, "asymmetry": 0.81, "isotope": "59Co", "quadrupole_coupling_size_MHz": 31.0, "highest_NQR_line_MHz": 6.18}}}, "structure": {"cell": {"a": 4.684, "b": 4.977, "c": 6.899}, "sites": [["Nb", "4e", 0, 0.25, 0.6212], ["Cr", "4c", 0.25, 0.25, 0.25], ["Co", "4a", 0, 0, 0]], "relaxed_in": "r²SCAN", "starting_structure": "a calculated one from the Alexandria database"}, "ground_state": {"method": "r²SCAN", "program": "dft", "energy_above_hull_meV_per_atom": 120, "magnetic_order": "antiferromagnetic"}, "notes_on_the_results": {"notes": ["By Löwdin's projections, Nb's d orbitals hold 4.36 electrons, and dxy + dx²−y² − (dxz + dyz)/2 − dz² is 0.00, with z along the axis of Vzz. These counts move charge from anions to cations, so they compare only between sites with like neighbours, and to about 0.03 electron. A positive imbalance makes Vzz more positive, but uneven p orbitals, which aren't counted, often outweigh it.", "At Cr and Co, a coarser mesh of k-points may change the gradient by up to a quarter, or by 0.04 × 10²¹ V/m² where it is small.", "Where the asymmetry is near 1, Vzz's sign and axis say little.", "The remaining notes are on the crystal's structure and ground state.", "In its magnetic order, a distortion strains the crystal by up to 0.3%, which is averaged out in the structure that is given."]}, "run_times": {"this_property": ["r²SCAN single point with electric field gradients, 2 runs (6 atoms, spin-polarised): 2.8 min (2,366 k-points) and 7.7 min (5,202 k-points) on 16 vCPUs.", "r²SCAN single point (6 atoms, 1,100 k-points, spin-polarised): 93 s on 16 vCPUs (AMD EPYC).", "Together these used 3.2 vCPU-hours."]}}